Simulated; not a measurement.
{"formula": "CaSe2O5", "space_group": "C2/c", "property": "effective masses", "method": {"name": "r²SCAN without spin–orbit coupling or phonons, as the bare bands' conductivity masses, averaged over each edge's carriers at 300 K", "program": "The DFT code and BoltzTraP2 26.3.1"}, "notes": ["A carrier's mass is the harmonic mean over directions.", "The distance to the next band is the least at one k-point, among the states within 0.1 eV of the edge.", "Coordinates of k are in the reciprocal axes of the conventional cell.", "The remaining notes are on the crystal's structure and ground state.", "The gap in r²SCAN is typically 20 to 30% too narrow, by our tests."], "caution": "Some of these results are doubtful; see the notes after them.", "values": {"electron_mass_mₑ": 3.1, "electron_masses_by_direction_mₑ": {"at 7° from [10−1]": 1.7, "along b": 3.8, "at 11° from [101]": 9.8}, "electron_density_of_states_mass_mₑ": 5.2, "effective_density_of_conduction_states_at_300_K_per_cm3": 3e+20, "conduction_bottom_at": "near k = (0.65, 0, −0.2)", "distance_to_the_next_conduction_band_eV": 0.3, "hole_mass_mₑ": 4.4, "hole_masses_by_direction_mₑ": {"at 6° from the normal to the ab plane": 2.5, "at 6° from a": 5.9, "along b": 9.1}, "hole_density_of_states_mass_mₑ": 6.8, "effective_density_of_valence_states_at_300_K_per_cm3": 4.5e+20, "valence_top_at": "near k = (0.58, 0, 0.17)", "distance_to_the_next_valence_band_eV": 0.11}, "structure": {"cell": {"a": 8.185, "b": 11.623, "c": 6.174, "beta": 119.59}, "sites": [["Ca", "4e", 0, 0.0857, 0.25], ["Se", "8f", 0.1419, 0.3595, 0.1197], ["O", "4e", 0, 0.4172, 0.25], ["O", "8f", 0.1644, 0.0657, 0.6886], ["O", "8f", 0.1906, 0.2258, 0.2251]], "relaxed_in": "r²SCAN", "starting_structure": "a calculated one from the Open Quantum Materials Database"}, "ground_state": {"method": "r²SCAN", "program": "dft", "energy_above_hull_meV_per_atom": 14, "magnetic_order": "none"}, "notes_on_the_results": {"notes": ["The remaining notes are on the crystal's structure and ground state.", "The crystal lies 14 meV per atom above another structure of this formula, a measured one (COD 2106897) in space group Pbca."], "on_the_method": {"known_error": "We have no test on bands as narrow as its electrons' and holes', whose masses depend strongly on the functional, and whose real carriers often hop as small polarons."}}, "run_times": {"this_property": ["r²SCAN single point with band energies, 5 runs (16 atoms, 45 k-points): from 11 s (bands at 72 k-points) to 24 s (bands at 277 k-points) on 16 vCPUs (AMD EPYC), summing to 80 s.", "r²SCAN single point with band energies, 2 runs (16 atoms, 45 k-points): 10 s (bands at 2 k-points) and 12 s (bands at 10 k-points) on 4 vCPUs (AMD EPYC).", "BoltzTraP2, band interpolation and Boltzmann transport (16 atoms, 4 bands, 540 irreducible k-points): 38 s on 4 vCPUs (AMD EPYC).", "Together these used 25 vCPU-minutes."]}}